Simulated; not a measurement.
{"formula": "C20H20Br4I2N4", "space_group": "P-1", "property": "band gap", "method": {"name": "HSE06, without phonons or spin–orbit coupling, but for the values that name the coupling", "program": "dft", "known_error": ""}, "notes": ["The change that spin–orbit coupling makes to the gap is from HSE06 made self-consistent with it.", "Coordinates of k are in the reciprocal axes of the conventional cell."], "structure": {"cell": {"a": 8.21, "b": 9.26, "c": 9.657, "alpha": 101.79, "beta": 108.66, "gamma": 113.31}, "sites": [["C", "2i", 0.0662, 0.3844, 0.0119], ["C", "2i", 0.0578, 0.882, 0.6989], ["C", "2i", 0.1258, 0.376, 0.5366], ["C", "2i", 0.1374, 0.6776, 0.0694], ["C", "2i", 0.127, 0.8752, 0.4634], ["C", "2i", 0.1602, 0.4738, 0.6867], ["C", "2i", 0.2014, 0.5593, 0.0801], ["C", "2i", 0.2428, 0.4624, 0.4689], ["C", "2i", 0.3008, 0.6439, 0.7568], ["C", "2i", 0.3785, 0.6333, 0.5494], ["H", "2i", 0.0672, 0.107, 0.2932], ["H", "2i", 0.0308, 0.854, 0.3439], ["H", "2i", 0.0764, 0.4187, 0.7467], ["H", "2i", 0.0984, 0.818, 0.7762], ["H", "2i", 0.1835, 0.009, 0.7432], ["H", "2i", 0.2299, 0.8301, 0.456], ["H", "2i", 0.2294, 0.3974, 0.3557], ["H", "2i", 0.2129, 1.0114, 0.5326], ["H", "2i", 0.3297, 0.7205, 0.8725], ["H", "2i", 0.469, 0.7009, 0.4982], ["N", "2i", 0.011, 0.7915, 0.5377], ["N", "2i", 0.4083, 0.7254, 0.6906], ["I", "2i", 0.3448, 0.9468, 0.1756], ["Br", "2i", 0.1619, 0.2299, 0.0298], ["Br", "2i", 0.4754, 0.6331, 0.1846]], "relaxed_in": "r²SCAN+rVV10", "starting_structure": "a measured one from the Crystallography Open Database"}, "values": {"band_gap_eV": 3.15, "gap_type": "indirect", "valence_top_at": "zone-boundary point k = (0.5, 0, −0.5)", "conduction_bottom_at": "zone-boundary point k = (0.5, 0, 0)", "least_direct_gap_eV": 3.19, "least_direct_gap_at": "zone-boundary point k = (0.5, 0, −0.5)", "band_gap_with_spin_orbit_eV": 3.16, "least_direct_gap_with_spin_orbit_eV": 3.2}, "ground_state": {"method": "r²SCAN+rVV10", "program": "dft", "energy_above_hull_meV_per_atom": 332, "band_gap_eV": 2.33, "band_gap_with_spin_orbit_eV": 2.34, "magnetic_order": "none"}, "run_times": {"this_property": ["HSE06 single point with band energies (50 atoms, 3×3×3 k-mesh, bands at 8 k-points): 60 s on 32 vCPUs (Intel Xeon).", "HSE06 single point with band energies (50 atoms, 8 k-points, bands at 1 k-point): 29 s on 16 vCPUs (Intel Xeon).", "HSE06+SOC single point with band energies (50 atoms, 8 k-points, bands at 1 k-point): 2.6 min on 32 vCPUs (Intel Xeon).", "Together these used 2.0 vCPU-hours."]}}